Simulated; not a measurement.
{"formula": "Cr5Te8", "space_group": "C2/m", "property": "electric field gradients and quadrupole couplings", "method": {"name": "r²SCAN+rVV10", "program": "dft", "known_error": "In our tests on 74 crystals, none a known magnet or with a U, 83 quadrupole couplings lay typically 10% from the measured ones, but small ones can be far off, and in four salts with nearly degenerate d orbitals Fe's Mössbauer splittings were mostly 1.6 to 3 times too large."}, "notes": ["The gradients are for atoms at rest. Vzz is the tensor's principal value of largest size. A coupling is the size of eQVzz/h, for the isotope's tabulated quadrupole moment Q (Stone, IAEA, INDC(NDS)-0833, 2021). A site's number counts its element's sites in the structure's order.", "Spin–orbit coupling is left out, which can move the gradients at and beside Te. In our tests it moved some heavy elements' by next to nothing, and Bi's in Bi₂Se₃ by over half.", "The gradients are those of the magnetic state, whose order, uneven filling of the orbitals or slight distortion can give a site a gradient or an asymmetry that the structure's symmetry forbids. Where it makes a site's atoms differ, the largest is given. An NQR line leaves out the hyperfine field of that order, which would split it.", "The remaining notes are on the crystal's structure and ground state.", "r²SCAN+rVV10 can give a metal moments that are too large, or that the real one lacks, and can choose the wrong order.", "r²SCAN's large moments on Cr made several metals' volumes over 5% too large in our tests."], "caution": "Some of these results are doubtful; see the notes after them.", "structure": {"cell": {"a": 12.231, "b": 7.882, "c": 9.097, "beta": 131.52}, "sites": [["Cr", "2a", 0, 0, 0], ["Cr", "4h", 0, 0.2655, 0.5], ["Cr", "4i", 0.265, 0, 0.0096], ["Te", "4i", 0.0304, 0, 0.3284], ["Te", "4i", 0.4524, 0, 0.6659], ["Te", "8j", 0.2109, 0.2464, 0.1698]], "relaxed_in": "r²SCAN+rVV10", "starting_structure": "a calculated one from the Materials Project"}, "values": {"sites": {"Cr1": {"Vzz_1e21_V_per_m2": -1.22, "asymmetry": 0.37, "Vzz_axis": "at 50° to its shortest bond (to Te)", "isotope": "53Cr", "quadrupole_coupling_size_MHz": 4.43, "highest_NQR_line_MHz": 2.26}, "Cr2": {"Vzz_1e21_V_per_m2": 0.63, "asymmetry": 0.59, "Vzz_axis": "at 65° to its shortest bond (to Te)", "isotope": "53Cr", "quadrupole_coupling_size_MHz": 2.3, "highest_NQR_line_MHz": 1.21}, "Cr3": {"Vzz_1e21_V_per_m2": -0.72, "asymmetry": 0.42, "Vzz_axis": "towards a neighbouring Te", "isotope": "53Cr", "quadrupole_coupling_size_MHz": 2.63, "highest_NQR_line_MHz": 1.35}, "Te1": {"Vzz_1e21_V_per_m2": 10.0, "asymmetry": 0.05}, "Te2": {"Vzz_1e21_V_per_m2": 4.66, "asymmetry": 0.66}, "Te3": {"Vzz_1e21_V_per_m2": 8.48, "asymmetry": 0.51}}}, "ground_state": {"method": "r²SCAN+rVV10", "program": "dft", "energy_above_hull_meV_per_atom": 0, "magnetic_order": "ferromagnetic"}, "notes_on_the_results": {"notes": ["At Cr2, a coarser mesh of k-points changes the gradient by 5%.", "By Löwdin's projections, Cr1's d orbitals hold 4.92 electrons, and dxy + dx²−y² − (dxz + dyz)/2 − dz² is −0.06, with z along the axis of Vzz; Cr2's d orbitals hold 4.90 electrons, and dxy + dx²−y² − (dxz + dyz)/2 − dz² is +0.03, with z along the axis of Vzz; Cr3's d orbitals hold 4.91 electrons, and dxy + dx²−y² − (dxz + dyz)/2 − dz² is −0.01, with z along the axis of Vzz. These counts move charge from anions to cations, so they compare only between sites with like neighbours, and to about 0.03 electron. A positive imbalance makes Vzz more positive, but uneven p orbitals, which aren't counted, often outweigh it.", "At Te1, Te2 and Te3, a coarser mesh of k-points may change the gradient by up to a quarter, or by 0.04 × 10²¹ V/m² where it is small."]}, "run_times": {"this_property": ["r²SCAN+rVV10 single point with electric field gradients, 2 runs (13 atoms, spin-polarised): 83 s (256 k-points) and 3.8 min (576 k-points) on 16 vCPUs (Intel Xeon).", "r²SCAN+rVV10 single point (13 atoms, 256 k-points, spin-polarised): 49 s on 16 vCPUs (AMD EPYC).", "Together these used 97 vCPU-minutes."]}}